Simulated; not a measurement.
{"formula": "Hf3Pd2N", "space_group": "Cmmm", "property": "orbital make-up of the electronic states", "method": {"name": "r²SCAN, with Löwdin's projections of the states", "program": "our DFT code", "known_error": "In our tests on 61 crystals, our DFT code and VASP agreed within 0.05 eV on a centre and 1 point on a share nine times in ten, but another choice of orbitals often changes a share by 10 to 60% of itself, and typically moves a centre by 0.1 eV, or by 0.3 for an early metal's d and 0.7 for a metal's p."}, "notes": ["Our DFT code projects the states on free atoms' orbitals, made orthogonal by Löwdin's method, and our own script averages over energy, so counts and shares are approximate.", "A shell's centre is the mean energy of the middle 80% of its filled states, over all its element's atoms, and its marks are the means around their 10% and 90% points. Its count includes its share of the bonds, so a formally empty shell has one too.", "What a shell has below the lowest energy that is counted, as in the 2s bands of N, O and F, is left out, so its count can be short.", "Energies are from the Fermi level, and states are counted down to −12 eV. A shell may have gaps between its marks, so its centre is a mean and needn't be a level. Weight in a distant band can pull a mark far out, and the centre too.", "Densities of states are of both spins, and are converged to about 5%, except beside narrow peaks and in dips. Those at the Fermi level are averaged over about 0.1 eV, so beside a steep edge they take in its tail.", "The rest of the states lies in shells that aren't named, such as most elements' outer s, or in no orbital, as between the atoms. Most metals' empty p shells aren't projected on, so their neighbours' counts and shares take in part of that weight.", "These states are calculated without spin–orbit coupling, which would split Hf 5d."], "values": {"filled_shells": {"Hf 5d": {"electrons_per_atom": 2.7, "centre_eV": -2.73, "lower_mark_eV": -5.9, "upper_mark_eV": -0.3}, "Pd 4d": {"electrons_per_atom": 9.2, "centre_eV": -3.71, "lower_mark_eV": -4.9, "upper_mark_eV": -2.2}, "N 2p": {"electrons_per_atom": 4.1, "centre_eV": -5.27, "lower_mark_eV": -6.7, "upper_mark_eV": -3.0}}, "states_at_the_fermi_level_per_eV_per_atom": 0.64, "mean_states_per_eV_per_atom_in_ranges_from_the_fermi_level": {"−1.5 to 0 eV": 0.52, "−0.3 to 0 eV": 0.63, "0 to 0.3 eV": 0.58, "0 to 1.5 eV": 0.54}, "shares_at_the_fermi_level_percent": {"Hf 5d": 67, "Pd 4d": 12, "N 2p": 2, "the rest": 19}, "states_at_the_fermi_level_per_eV_per_atom_of_its_element": {"Hf 5d": 0.86, "Pd 4d": 0.23, "N 2p": 0.081}}, "structure": {"cell": {"a": 4.54, "b": 13.233, "c": 3.208}, "sites": [["Hf", "2a", 0, 0, 0], ["Hf", "4j", 0, 0.3781, 0.5], ["Pd", "4i", 0, 0.1962, 0], ["N", "2b", 0.5, 0, 0]], "relaxed_in": "r²SCAN", "starting_structure": "a calculated one from the Alexandria database"}, "ground_state": {"method": "r²SCAN", "program": "our DFT code", "energy_above_hull_meV_per_atom": 116, "magnetic_order": "none"}, "notes_on_the_results": {"notes": ["Within 1.5 eV of the Fermi level the density of states, per eV and atom and averaged over about 0.1 eV, is highest (0.67) at −0.10 eV. Within 1.5 eV of the Fermi level it is lowest (0.36) at −1.40 eV."]}, "run_times": {"this_property": ["Our DFT code, r²SCAN single point with density of states (6 atoms, 704 k-points, 4,500-point k-mesh for the density of states): 17 s on 16 vCPUs (AMD EPYC)."]}}